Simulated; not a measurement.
{"formula": "Ti3Bi", "space_group": "Pm-3n", "property": "Bader charges", "method": {"name": "r²SCAN, with Bader's analysis of the density", "program": "our DFT code", "known_error": "In our tests on over 100 crystals, our DFT code's and VASP's mean charges of an element differed by 0.01 e in the median, and by about 0.3 e at most, in perchlorates, where our DFT code's match a calculation with all the electrons."}, "notes": ["A Bader charge is not an oxidation state: in a salt it's usually smaller, and in an alloy it also counts how the atoms share the space.", "Our own script averages the atoms' charges, and gives any maximum of the density on a bond between two like atoms of a non-metal or metalloid to those atoms.", "Electrons between the atoms, as in an electride, count as an atom's unless the density has a maximum there.", "The values leave out spin–orbit coupling.", "The remaining notes are on the crystal's structure and ground state.", "r²SCAN can give a metal moments that are too large, or that the real one lacks, and can choose the wrong order."], "structure": {"cell": {"a": 5.312}, "sites": [["Ti", "6c", 0.25, 0, 0.5], ["Bi", "2a", 0, 0, 0]], "relaxed_in": "r²SCAN", "starting_structure": "a calculated one from the Alexandria database"}, "values": {"mean_charges_e": {"Ti": 0.54, "Bi": -1.63}, "mean_basin_volumes_Å3": {"Ti": 15.0, "Bi": 30.1}}, "ground_state": {"method": "r²SCAN", "program": "our DFT code", "energy_above_hull_meV_per_atom": 2, "magnetic_order": "ferromagnetic"}, "run_times": {"this_property": ["Our DFT code, r²SCAN single point with Bader charges (8 atoms, 864 k-points, spin-polarised): 55 s on 4 vCPUs (AMD EPYC)."]}}